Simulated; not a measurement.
{"formula": "Cu2HfTe3", "space_group": "C2/m", "property": "pair of antisites", "of": {"defect": "Cu and Hf on each other's sites", "charge": 0}, "method": {"name": "r²SCAN supercell, relaxed in a fixed cell", "program": "dft", "known_error": "It wasn't checked against measurement; in our tests larger cells changed it by up to 0.52 eV, and may change it by more where the two atoms aren't neighbours or leave their sites."}, "notes": ["Two nearby atoms of unlike elements, from among Cu, Hf and Te, were exchanged in a supercell of 72 atoms that repeats every 12.2 Å, and all atoms were relaxed in the fixed cell.", "Only the neutral defect was calculated, though in a crystal with a gap a charged one may cost less.", "An element's sites are numbered in the order in which the structure lists them.", "The values leave out spin–orbit coupling.", "The remaining notes are on the crystal's structure and ground state.", "The ground state's two gaps alone don't show whether spin–orbit coupling has inverted the bands.", "r²SCAN puts Cu's and Ag's filled d levels too high, so such a compound's gap is typically 0.6 to 1.1 eV too narrow, and can close."], "values": {"energy_to_exchange_two_nearby_atoms_eV": 1.92}, "structure": {"cell": {"a": 20.421, "b": 4.079, "c": 7.314, "beta": 98.89}, "sites": [["Cu", "4i", 0.0487, 0, 0.1492], ["Cu", "4i", 0.2859, 0, 0.5752], ["Hf", "4i", 0.3535, 0, 0.9469], ["Te", "4i", 0.0807, 0, 0.8226], ["Te", "4i", 0.2496, 0, 0.2176], ["Te", "4i", 0.4152, 0, 0.6389]], "relaxed_in": "r²SCAN", "starting_structure": "a measured one from the Crystallography Open Database"}, "ground_state": {"method": "r²SCAN", "program": "dft", "energy_above_hull_meV_per_atom": 0, "magnetic_order": "none"}, "notes_on_the_results": {"notes": ["The cheapest pair that stays exchanged is Cu1–Hf (3.01 Å), whose exchange takes 1.92 eV.", "The mean distance to the atoms that were nearest to each site goes from 2.63 to 2.78 Å with Hf on Cu1's site (1 Cu and 4 Te, which end at 2.68 to 2.99 Å) and from 2.93 to 2.97 Å with Cu on Hf's site (1 Hf, 2 Cu and 5 Te, which end at 2.52 to 3.91 Å). Those atoms are each site's nearest before the swap, and needn't be so afterwards. The only distance that shortens by 0.4 Å or more, to under 3.6 Å, is Cu–Cu, from 3.01 to 2.52 Å. One Cu atom moves by 1.0 Å.", "The crystal's gap in r²SCAN is 0.21 eV, and the swap leaves no level deep in it, and no free electrons or holes.", "A learned potential (PET-OMat) gave DFT its first guesses, and found no other low minimum by pushing the atoms around this pair, leaving aside any in which it goes back. Also relaxed: Cu2–Hf (2.85 Å), 0.20 eV higher; Cu2–Te2 (4.84 Å), 3.13 eV higher; Cu1–Te3 (4.73 Å), 3.13 eV higher; Cu2–Te3 (4.63 Å), 3.13 eV higher; Cu2–Te2 (4.87 Å), 3.14 eV higher; Cu1–Te3 (5.24 Å), 3.18 eV higher. Cu2–Te3 (2.61 Å), Cu2–Te1 (4.74 Å), Cu2–Te2 (2.61 Å), Cu2–Te2 (2.71 Å), Cu1–Te3 (2.60 Å), Cu1–Te1 (2.57 Å), Hf–Te3 (2.74 Å), Hf–Te2 (3.04 Å) and Hf–Te1 (2.85 Å) don't count, since on relaxing one of the two atoms goes back to its own site. But the exchange of Cu2–Te3 (2.61 Å) then leaves another defect, with an atom of Cu 2.4 Å from the nearest Cu site. That takes only about 0.2 eV, on the relaxation's k-points and with no further check, so the crystal may disorder more easily than its swap suggests. Further pairs were relaxed only with that potential, which puts Cu1–Te1 (2.68 Å), Cu1–Te2 (4.05 Å), Cu2–Te1 (5.22 Å) and 7 more higher, though it can misrank them, but can't rule out Cu2–Te3 (4.84 Å)."]}, "run_times": {"this_property": ["The learned potential PET-OMat, relaxations of a supercell with an antisite pair, 2 runs (72 atoms): 77 s (16 defect positions) and 2.0 min (11 defect positions) on 16 vCPUs (AMD EPYC).", "r²SCAN relaxation in a fixed cell, 18 runs (72 atoms, 9 k-points): from 1.7 min (6 steps) to 12 min (33 steps) on 16 vCPUs (AMD EPYC), summing to 85 min.", "r²SCAN single point, 39 runs: from 13 s (12 atoms, 162 k-points) to 4.5 min (72 atoms, 9 k-points, spin-polarised) on 16 vCPUs (AMD EPYC), summing to 1.7 h.", "r²SCAN single point (12 atoms, 54 k-points): 32 s on 4 vCPUs (AMD EPYC).", "Together these used 50 vCPU-hours.", "Its runs, timed or not, include those on the perfect crystal."]}}